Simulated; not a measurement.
{"formula": "K2LiBS3", "space_group": "C2", "property": "relaxed structure and formation energy", "method": {"name": "r²SCAN", "program": "dft", "known_error": "On compounds other than oxides and halides in our tests, it missed measured formation enthalpies by 0.06 eV per atom and volumes by 1.6% on average. Its competing phases and elements may have used any of our builds. Put on one zero, their energies agreed within 0.13 meV per atom in nine of ten, but about one magnetic run in fifty ended in another state."}, "notes": ["A learned potential took the relaxation's first steps, and DFT finished it. No distortion of lower symmetry was looked for, except any that an order of spins or orbitals brings, so the crystal may be unstable against one.", "The hull is built from a list of measured and predicted phases of these elements, in the same method. Most of those were relaxed by a learned potential and then loosely by DFT, which in a few left the potential's cell as it was.", "A label such as K1 counts that element's sites, in the structure's order.", "Our list of phases has no other structure of this formula, so none was compared.", "The gap in r²SCAN is typically 20 to 30% too narrow, by our tests."], "structure": {"cell": {"a": 10.249, "b": 7.662, "c": 8.772, "beta": 104.84}, "sites": [["K", "2a", 0, 0, 0], ["K", "2b", 0, 0.2209, 0.5], ["K", "4c", 0.162, 0.715, 0.6818], ["Li", "4c", 0.1291, 0.4569, 0.979], ["B", "4c", 0.1589, 0.6897, 0.2255], ["S", "4c", 0.0742, 0.4793, 0.2373], ["S", "4c", 0.1443, 0.8757, 0.3474], ["S", "4c", 0.2427, 0.2051, 0.9225]], "relaxed_in": "r²SCAN", "before_relaxation": {"source": "a calculated one from the Open Quantum Materials Database", "space_group": "C2", "cell": {"a": 10.361, "b": 7.639, "c": 8.811, "beta": 104.6}, "sites": [["K", "2a", 0, 0, 0], ["K", "2b", 0, 0.2083, 0.5], ["K", "4c", 0.1649, 0.7031, 0.6812], ["Li", "4c", 0.1295, 0.4532, 0.9799], ["B", "4c", 0.1563, 0.6833, 0.2262], ["S", "4c", 0.0732, 0.47, 0.2365], ["S", "4c", 0.1366, 0.8693, 0.3465], ["S", "4c", 0.2432, 0.2018, 0.9184]]}}, "values": {"formation_energy_eV_per_atom": -1.229, "energy_above_hull_meV_per_atom": 0, "cohesive_energy_eV_per_atom": 3.85, "band_gap_eV": 3.39, "gap_is_direct": false, "least_direct_gap_eV": 3.47, "density_g_per_cm3": 1.92, "volume_Å3_per_atom": 23.78, "magnetic_order": "none", "dimensions_of_bonding": 3, "is_polar": true, "nearest_neighbours_Å": {"B–S": 1.81, "Li–S": 2.35, "K–S": 3.14}, "neighbours": {"K1": "6 S (2 at 3.16, 2 at 3.17 and 2 at 3.41 Å)", "K2": "8 S at 3.27 to 3.90 Å", "K3": "6 S at 3.14 to 3.36 Å and 1 Li at 3.36 Å", "Li": "4 S at 2.35 to 2.48 Å [LiS₄, with angles of 81 to 121°]", "B": "3 S (1 at 1.81, 1 at 1.84 and 1 at 1.85 Å)", "S1": "1 B at 1.85 Å, 2 Li at 2.44 and 2.48 Å and 3 K (1 at 3.24, 1 at 3.27 and 1 at 3.31 Å)", "S2": "1 B at 1.81 Å and 6 K at 3.14 to 3.74 Å", "S3": "1 B at 1.84 Å, 2 Li at 2.35 and 2.37 Å and 4 K (3 at 3.16 to 3.41 and 1 at 3.90 Å)"}, "shortest_distances_of_other_pairs_Å": {"Li–B": 2.76, "Li–Li": 2.76, "K–B": 3.25, "K–K": 3.97}, "lowest_mixture_of_other_formulas": [{"formula": "K3BS3", "space_group": "P2_1/c", "share_of_atoms": 0.5, "formation_energy_eV_per_atom": -1.228, "structure_is_from": "the Materials Project"}, {"formula": "KBS2", "space_group": "R-3c", "share_of_atoms": 0.286, "formation_energy_eV_per_atom": -1.021, "structure_is_from": "the Materials Project"}, {"formula": "Li2S", "space_group": "Fm-3m", "share_of_atoms": 0.214, "formation_energy_eV_per_atom": -1.511, "structure_is_from": "the Materials Project"}], "energy_above_that_mixture_meV_per_atom": 0}, "notes_on_the_results": {"notes": ["Through its 4 S, Li shares edges with 1 Li and 1 B, and corners with 2 Li (Li–S–Li 147°) and 2 B. Through its 3 S, B shares an edge with 1 Li, and corners with 2 Li. That count leaves out K.", "The formation energy is relative to bcc K, bcc Li, α-rhombohedral B and orthorhombic S₈.", "The relaxed crystal is itself among the listed phases, one from OQMD.", "No moments survive from a start with parallel spins.", "The band gap is indirect, from the zone-boundary point k = (1, 0, 0) to the zone-boundary point k = (1, 0, −0.5). The least direct gap lies at a point near k = (0, 0.75, 0). Here k is in the reciprocal axes of the conventional cell."]}, "run_times": {"relaxation_and_ground_state": ["The learned potential PET-MAD, first guess at the structure, which DFT may not use (14 atoms): 22 s on 4 vCPUs (AMD EPYC).", "r²SCAN single point (14 atoms, 30 k-points, spin-polarised): 23 s on 4 vCPUs (Intel Xeon).", "r²SCAN single point (14 atoms, 147 k-points): 5 s on 16 vCPUs (AMD EPYC).", "r²SCAN relaxation (14 atoms, 30 k-points, 6 steps): 6 s on 16 vCPUs (AMD EPYC).", "r²SCAN single point with band energies (14 atoms, 30 k-points, bands at 79 k-points): 15 s on 16 vCPUs (Intel Xeon).", "r²SCAN single point with band energies, 2 runs (14 atoms, 30 k-points): 20 s (bands at 15 k-points) and 25 s (bands at 34 k-points) on 4 vCPUs (Intel Xeon).", "Together these used 13 vCPU-minutes."]}}